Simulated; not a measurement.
{"formula": "La2PdZn4Al3", "space_group": "P-4m2", "property": "electric field gradients and quadrupole couplings", "method": {"name": "r²SCAN", "program": "our DFT code", "known_error": "In our tests on 74 crystals, 83 quadrupole couplings of various elements lay typically 10% from the measured ones, and within 25% four times in five, though small ones can be far off."}, "notes": ["The gradients are for atoms at rest. Vzz is the tensor's principal value of largest size. A coupling is the size of eQVzz/h, for the isotope's tabulated quadrupole moment Q (Stone, IAEA, INDC(NDS)-0833, 2021). A site's number counts its element's sites in the structure's order.", "The gradient at Pd is what is left of large parts that cancel. In our repeats of gradients over 0.3 × 10²¹ V/m² that passed our other checks, our DFT code's and VASP's sizes differed by over a quarter at 3 of 36 sites of Pd and 12 of 55 of Pt.", "At La, Pd, Zn1, Zn2 and Zn3, a coarser mesh of k-points may change the gradient by up to a quarter, or by 0.04 × 10²¹ V/m² where it is small."], "values": {"sites": {"La": {"Vzz_1e21_V_per_m2": -3.46, "asymmetry": 0.51, "isotope": "139La", "quadrupole_coupling_size_MHz": 17.2, "highest_NQR_line_MHz": 3.6}, "Pd": {"Vzz_1e21_V_per_m2": 9.74, "asymmetry": 0.0, "isotope": "105Pd", "quadrupole_coupling_size_MHz": 156, "highest_NQR_line_MHz": 46.7}, "Zn1": {"Vzz_1e21_V_per_m2": -4.45, "asymmetry": 0.0, "isotope": "67Zn", "quadrupole_coupling_size_MHz": 13.1, "highest_NQR_line_MHz": 3.94}, "Zn2": {"Vzz_1e21_V_per_m2": -3.37, "asymmetry": 0.0, "isotope": "67Zn", "quadrupole_coupling_size_MHz": 9.94, "highest_NQR_line_MHz": 2.98}, "Zn3": {"Vzz_1e21_V_per_m2": 1.67, "asymmetry": 0.49, "isotope": "67Zn", "quadrupole_coupling_size_MHz": 4.92, "highest_NQR_line_MHz": 1.41}, "Al1": {"Vzz_1e21_V_per_m2": -1.14, "asymmetry": 0.0, "Vzz_axis": "along c", "isotope": "27Al", "quadrupole_coupling_size_MHz": 4.04, "highest_NQR_line_MHz": 1.21}, "Al2": {"Vzz_1e21_V_per_m2": 0.37, "asymmetry": 0.35, "Vzz_axis": "along c (towards a neighbouring Zn)", "isotope": "27Al", "quadrupole_coupling_size_MHz": 1.3, "highest_NQR_line_MHz": 0.382}}}, "structure": {"cell": {"a": 4.373, "c": 10.372}, "sites": [["La", "2g", 0, 0.5, 0.2485], ["Pd", "1a", 0, 0, 0], ["Zn", "1c", 0.5, 0.5, 0.5], ["Zn", "1d", 0, 0, 0.5], ["Zn", "2g", 0, 0.5, 0.8732], ["Al", "1b", 0.5, 0.5, 0], ["Al", "2g", 0, 0.5, 0.6313]], "relaxed_in": "r²SCAN", "starting_structure": "a calculated one from the Alexandria database"}, "ground_state": {"method": "r²SCAN", "program": "our DFT code", "energy_above_hull_meV_per_atom": 76, "magnetic_order": "none"}, "notes_on_the_results": {"notes": ["By Löwdin's projections, Al1's p orbital along the axis of Vzz holds 0.97 electrons, and the two across it 0.95 each on average; Al2's p orbital along the axis of Vzz holds 0.99 electrons, and the two across it 0.99 each on average. These counts move charge from anions to cations, so they compare only between sites with like neighbours, and to about 0.03 electron. In our tests an imbalance of under 0.2 electron followed the gradient poorly."]}, "run_times": {"this_property": ["Our DFT code, r²SCAN single point with electric field gradients, 2 runs (10 atoms): 16 s (968 k-points) and 23 s (1,960 k-points) on 16 vCPUs (AMD EPYC).", "Our DFT code, r²SCAN single point (10 atoms, 432 k-points): 40 s on 4 vCPUs (AMD EPYC).", "Together these used 13 vCPU-minutes."]}}